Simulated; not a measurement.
{"formula": "FeSeS", "space_group": "Pmn2_1", "property": "elastic stiffness", "method": {"name": "r²SCAN, from the stresses under strains of about 1% with the atoms relaxed, at 0 K", "program": "dft", "known_error": "In our tests of r²SCAN on semiconductors and insulators without moments, the bulk modulus was typically 6% from the measured one (167 crystals), and the shear modulus 4%, mostly too high (57)."}, "notes": ["The constants are the independent ones, in Voigt's notation, with x along a and y in the plane of a and b.", "The first three moduli are a polycrystal's, as Hill's means of Reuss's and Voigt's bounds, and they give the sound speeds and the Debye temperature. The hydrostatic bulk modulus is a single crystal's, in the limit of zero pressure. The minimum conductivity is Cahill's estimate of what vibrations alone would carry in the same solid fully disordered, at high temperature, and isn't the crystal's.", "An elastically stable crystal can still have unstable vibrations."], "structure": {"cell": {"a": 3.482, "b": 5.588, "c": 4.611}, "sites": [["Fe", "2a", 0, 0.2378, 0], ["Se", "2a", 0, 0.6264, 0.201], ["S", "2a", 0, 0.8806, 0.785]], "relaxed_in": "r²SCAN", "starting_structure": "a calculated one from the Open Quantum Materials Database"}, "values": {"bulk_modulus_GPa": 138, "shear_modulus_GPa": 116, "young_modulus_GPa": 271, "poisson_ratio": 0.17, "elastically_stable": true, "elastic_constants_GPa": {"C11": 272, "C12": 40.2, "C13": 89.5, "C22": 351, "C23": 40.7, "C33": 278, "C44": 129, "C55": 127, "C66": 90.3}, "density_g_per_cm3": 6.18, "hydrostatic_bulk_modulus_GPa": 138, "bulk_modulus_bounds_GPa": [138, 138], "shear_modulus_bounds_GPa": [113, 118], "universal_anisotropy_index": 0.21, "bulk_over_shear_modulus": 1.19, "young_moduli_along_x_y_z_GPa": [241, 342, 247], "linear_compressibilities_along_x_y_z_per_TPa": [2.53, 2.28, 2.44], "longitudinal_sound_speed_km_per_s": 6.88, "transverse_sound_speed_km_per_s": 4.33, "mean_sound_speed_km_per_s": 4.76, "debye_temperature_K": 576, "minimum_lattice_thermal_conductivity_W_per_m_K": 1.4}, "ground_state": {"method": "r²SCAN", "program": "dft", "energy_above_hull_meV_per_atom": 32, "magnetic_order": "none"}, "notes_on_the_results": {"notes": ["The remaining notes are on the crystal's structure and ground state.", "Another structure of this formula, one from Alexandria in space group P2_1/c, lies 5 meV per atom below the crystal.", "At its size, the gap in r²SCAN is typically 20 to 40% too narrow, by our tests, and can be under half the real one."]}, "run_times": {"this_property": ["r²SCAN relaxation in a fixed cell for the elastic constants, 6 runs (6 atoms, 200 k-points, 4 steps): 23 to 28 s each on 4 vCPUs (AMD EPYC), summing to 2.6 min."]}}